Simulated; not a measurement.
{"material": "amorphous Si₆₇H₂₅C₈ at 2.216 g/cm³", "nominal_atomic_percent": {"C": 8.0, "H": 25.0, "Si": 67.0}, "how_its_cells_were_made": "Learned potentials (NEPs) cooled 6 melts of about 120 atoms (starting temperature 2100 to 3100 K) at 4.7 to 98 K/ps, at the stated density. Of several coolings of each, the amorphous one of lowest energy was annealed by the learned potential PET-MAD. The amorphous ones were 6 from NEP89. VASP, in r²SCAN+rVV10 without spin, then relaxed each glass's atoms at 0 K. Springs hindered gas molecules from forming while it was hot. The density is an input. So fast a quench leaves far more dangling bonds than a real film has, and the composition may really crystallise or unmix.", "caution": "Some of these results are doubtful; see the notes after them.", "remarks": ["Some of these results are doubtful; see the notes after them."], "cell": "Number 6 of 6. One cell's values scatter about the glass's.", "atoms_in_the_cell": {"C": 10, "H": 30, "Si": 80}, "structure": {"method": "A learned potential's quench, last relaxed in r²SCAN+rVV10 by our DFT code.", "cubic_cell_side_angstrom": 12.156, "positions_angstrom": {"C": [[10.01, 2.01, 5.76], [3.32, 2.68, 2.32], [4.73, 9.17, 5.67], [3.37, 0.85, 4.85], [4.22, 2.49, 1.29], [1.63, 7.34, 5.62], [5.59, 10.26, 2.68], [7.23, 1.23, 6.84], [4.87, 8.68, 12.15], [10.65, 1.02, 4.76]], "H": [[6.2, 10.49, 1.81], [5.41, 11.84, 5.57], [1.82, 10.88, 8.88], [2.38, 7.8, 4.98], [4.91, 8.94, 1.05], [4.52, 7.08, 3.71], [3.11, 5.27, 5.72], [2.25, 3.34, 6.82], [2.22, 10.11, 2.03], [1.46, 2.08, 0.47], [0.87, 8.07, 5.89], [2.16, 6.93, 2.86], [10.49, 12.14, 5.06], [1.87, 9.88, 4.64], [0.92, 12.01, 4.44], [10.98, 8.44, 5.13], [3.79, 5.35, 2.22], [3.93, 0.07, 4.32], [4.65, 9.66, 4.71], [7.3, 7.54, 2.67], [2.25, 9.43, 6.92], [2.79, 0.24, 2.44], [4.3, 8.17, 5.55], [5.68, 9.2, 2.92], [1.17, 6.52, 5.08], [2.1, 6.97, 6.53], [2.36, 0.8, 4.43], [6.82, 2.25, 6.8], [5.95, 10.84, 3.53], [4.55, 10.51, 2.48]], "Si": [[10.73, 8.6, 11.84], [8.71, 0.13, 2.23], [9.24, 8.05, 8.13], [4.1, 3.12, 11.66], [0.4, 7.08, 9.08], [3.84, 2.53, 4.14], [11.89, 1.92, 5.84], [3.39, 5.17, 8.96], [1.32, 5.06, 0.37], [3.37, 7.51, 11.97], [11.44, 8.9, 8.28], [11.89, 8.32, 1.66], [7.41, 2.71, 0.15], [3.06, 1.4, 10.4], [8.59, 8.38, 2.07], [2.49, 3.97, 5.36], [3.11, 0.24, 6.65], [11.03, 5.31, 5.61], [6.73, 6.35, 1.59], [8.43, 9.13, 12.02], [8.12, 4.92, 6.73], [10.91, 6.58, 10.73], [1.48, 10.26, 10.21], [5.79, 1.51, 1.33], [4.74, 10.3, 11.11], [10.31, 6.9, 2.53], [7.01, 1.24, 3.28], [5.09, 6.73, 8.15], [9.51, 11.11, 7.24], [11.38, 10.14, 2.93], [8.72, 10.04, 9.23], [0.85, 0.54, 7.4], [11.88, 11.92, 1.54], [6.53, 8.96, 6.27], [9.37, 2.3, 9.21], [7.33, 1.55, 10.15], [6.46, 7.7, 11.81], [5.62, 4.09, 4.52], [6.4, 0.34, 8.31], [6.25, 12.14, 11.67], [4.94, 5.81, 3.04], [9.09, 1.22, 7.16], [4.47, 9.19, 8.97], [10.73, 12.15, 11.61], [2.01, 11.52, 1.54], [1.03, 1.91, 9.34], [10.13, 7.25, 4.82], [6.52, 6.11, 10.05], [11.7, 5.21, 7.85], [8.06, 4.44, 1.55], [11.21, 2.19, 10.63], [8.86, 6.36, 9.68], [4.91, 3.45, 8.45], [10.33, 4.81, 1.54], [6.07, 3.72, 10.51], [11.7, 3.27, 2.61], [2.4, 8.12, 9.94], [8.48, 11.5, 0.03], [9.34, 3.69, 5.22], [6.57, 10.1, 8.35], [7.68, 3.44, 3.61], [8.2, 7.24, 6.17], [9.5, 4.5, 8.55], [11.31, 10.23, 10.28], [0.33, 3.86, 4.68], [8.13, 10.46, 5.46], [2.84, 11.54, 11.56], [11.39, 4.49, 11.65], [10.68, 1.22, 2.9], [1.62, 3.1, 1.58], [1.48, 3.99, 8.26], [9.09, 10.26, 3.37], [0.58, 10.6, 4.73], [11.8, 10.71, 6.89], [6.79, 0.2, 5.36], [3.61, 10.05, 6.96], [4.27, 1.22, 8.4], [3.23, 5.25, 11.28], [5.83, 4.8, 6.79], [1.7, 7.13, 1.46]]}}, "density": {"method": "It's an input.", "g_per_cm3": 2.22}, "pressure": {"method": "The static pressure at that density, in r²SCAN+rVV10 by our DFT code.", "known_error": "It was within 1.5 GPa of VASP's in 19 films. It depends on the quench, and isn't a prediction of a deposited film's stress.", "gpa": 2.5}, "thermal_conductivity": {"method": "Calculated by the harmonic theory of Allen and Feldman, in r²SCAN+rVV10 without spin, by our plane-wave PAW DFT code. That relaxed the cell's atoms again at its volume, to 0.003 eV/Å, and found its force constants by perturbation theory, at 500 eV and the k-point (¼, ¼, ¼). They were interpolated to 4×4×4 wavevectors. The long-ranged forces of the Born charges are left out in this cell, where the filled and empty levels at that k-point, which may be a defect's, lie within 0.5 eV, and the levels there are smeared by 0.05 eV. A mode's diffusivity sums its couplings to the others by the heat flux, and we gave that sum's delta function a Gaussian's standard deviation of 1.1 meV, which is four spacings of the lower half of the modes. The modes have Bose–Einstein statistics, and the structure is frozen at every temperature. Anharmonicity, the long free paths of sound waves, any electrons' heat and a film's interfaces are left out.", "known_error": "It failed its check, and can read far too low. For 17 films of silicon nitride, silicon and carbon at room temperature, it gave a median 0.7 of the measured value, and 0.4 to 1.0 for eight in ten. It told them apart no better than one constant does. Hydrogenated silicon came out at a third of the measured value, and a bulk diamond-like carbon at under a tenth. Three carbon films read 0.8 to 1.5 at room temperature, and 0.4 to 0.9 at 100 K.", "cautions": ["Some of these results are doubtful; see the notes after them."], "at_300_k_w_per_m_k": 0.652, "along_x_y_and_z_at_300_k_w_per_m_k": [0.665, 0.655, 0.637], "by_temperature_w_per_m_k": {"100 K": 0.398, "150 K": 0.517, "200 K": 0.585, "250 K": 0.626, "300 K": 0.652, "400 K": 0.681, "500 K": 0.696, "600 K": 0.705}, "notes_on_the_results": {"cautions": ["In this cell, halving or doubling the Gaussian changes the value at 100 K by 12%."]}}, "notes_on_the_results": {"caution": ["Some or all of this glass's cells have partly unmixed, into domains about as wide as a cell. So the values can depend on the cell's size, and needn't be a uniform glass's."], "remarks": ["The cells together hold free molecules, which a real film might lose: 1 C2H6, 7 CH4."]}, "run_times": ["r²SCAN+rVV10 relaxation, perturbation theory and Allen–Feldman sums in our DFT code (120 atoms): 1,538 s on 16 vCPUs (AMD EPYC)."]}